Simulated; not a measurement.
{"formula": "CaCrF6", "space_group": "R-3", "property": "surface energy and band edges", "of": {"face": "(0 0 0 1)", "termination": "half a plane of Ca, with 3 F at 1.31 Å beneath it as cut"}, "method": {"name": "r²SCAN+U (U = 1 eV on Cr) on a slab, with HSE06 for the band edges that are marked so", "program": "dft", "known_error": "Magnets with a gap are untested, and on ten faces of other crystals ionisation energies were on average 0.8 eV too low in r²SCAN and 0.4 eV off in HSE06, and up to 1.7 and 1.1 too low. No slab in those tests had a U."}, "notes": ["The slab was started in the crystal's magnetic order, and no other was tried at the face.", "The band edges are the crystal's own, and leave out the face's states in the gap.", "The moments are sizes, for each element's outermost atoms, however deep those lie. Each is within a sphere whose radius is about 0.4 of its atom's shortest bond, so a change in that bond at the face changes the value by that alone.", "The cut leaves half of one plane on each side, and a face that ends in a whole plane can have very different values.", "The cut breaks 12.5 Ca–F (2.26 Å) bonds per nm², for the two new faces together.", "The slab is bare and stoichiometric. A learned potential (PET-OMat) chose its cut and starting positions, from which r²SCAN+U relaxed it, with its middle held. A reconstruction may have been missed.", "The remaining notes are on the crystal's structure and ground state.", "In our tests on five chlorides and bromides, the gap in r²SCAN with a U was up to 1.5 eV too narrow. We have tested no fluoride, whose gap may be several eV too narrow.", "r²SCAN+U can choose the wrong magnetic order, or give one to a crystal that really has none."], "caution": "Some of these results are doubtful; see the notes after them.", "structure": {"cell": {"a": 5.273, "c": 14.243}, "sites": [["Ca", "3a", 0, 0, 0], ["Cr", "3b", 0, 0, 0.5], ["F", "18f", -0.019, 0.2718, 0.4255]], "relaxed_in": "r²SCAN+U (U = 1 eV on Cr)", "starting_structure": "a measured one from the Crystallography Open Database", "slab": {"atoms": 80, "thickness_A": 23.7, "surface_cell": {"a": 5.27, "b": 9.13, "gamma": 90.0}}}, "values": {"surface_energy_J_per_m2": 0.39, "ionisation_energy_eV": 8.74, "electron_affinity_eV": 7.62, "ionisation_energy_hse06_eV": 10.28, "electron_affinity_hse06_eV": 7.06, "gap_at_face_eV": 0.47, "filled_surface_states_above_valence_top_eV": 0.65, "tensile_surface_stress_averaged_over_directions_N_per_m": -0.3, "outer_atoms_move_out_from_slab_middle_A": {"Ca": -1.88}, "moment_within_spheres_of_topmost_atoms_μB": {"Cr": 1.56}, "their_moment_within_spheres_in_the_crystal_μB": {"Cr": 1.63}}, "ground_state": {"method": "r²SCAN+U", "program": "dft", "energy_above_hull_meV_per_atom": 0, "magnetic_order": "ferromagnetic", "kind_of_order_is_decided_in_this_method": false}, "notes_on_the_results": {"notes": ["Relaxing moves Ca atoms by up to 1.9 Å, so the values are of a face that has rearranged, and may no longer end as it was cut.", "In HSE06 the crystal and the slab may have their open shells in different states, so its band edges are less sure.", "In the slab's middle, the orbitals that have a U started from the crystal's own filling. Near its faces they went on from a thinner slab's, which had started from that too. The free atoms were slightly shaken. Some or all of the outer Cr ions ended in another filling than the crystal's. The outer ions' other fillings weren't searched, and one may lie lower.", "The remaining notes are on the crystal's structure and ground state.", "The magnetic order is undecided, since the lowest states are too close to rank with confidence.", "The gap depends on the order: in r²SCAN+U and on the same k-points, another state, with opposed spins and no net moment, has a gap that is 0.10 eV wider."]}, "run_times": {"this_property": ["The learned potential PET-OMat, first guess at the structure, which DFT may not use (8 atoms): 9 s on 4 vCPUs (AMD EPYC).", "The learned potential PET-OMat, screening and relaxations of candidate slabs, 3 runs (at most 96 atoms): from 84 s (1 face) to 7.4 min (13 faces) on 16 vCPUs (AMD EPYC), summing to 11 min.", "r²SCAN+U relaxation in a fixed cell, 11 runs (spin-polarised): from 19 s (8 atoms, 112 k-points, 6 steps) to 6.9 min (80 atoms, 15 k-points, cell with vacuum, 7 steps) on 16 vCPUs (AMD EPYC), summing to 25 min.", "r²SCAN+U single point, 2 runs (8 atoms, spin-polarised): 14 s (112 k-points) and 30 s (270 k-points) on 4 vCPUs (AMD EPYC).", "r²SCAN+U single point, 11 runs (spin-polarised): from 11 s (16 atoms, 72 k-points) to 5.5 min (48 atoms, 60 k-points, cell with vacuum) on 16 vCPUs (AMD EPYC), summing to 20 min.", "r²SCAN+U single point with band energies, 2 runs (spin-polarised, cell with vacuum): 2.8 min (40 atoms, 30 k-points, bands at 38 k-points) and 6.9 min (80 atoms, 24 k-points, bands at 22 k-points) on 16 vCPUs (AMD EPYC).", "r²SCAN+U single point with band energies (8 atoms, 4×4×4 k-mesh, bands at 1 k-point, spin-polarised): 9 s on 4 vCPUs (AMD EPYC).", "HSE06 single point (8 atoms, 4×4×4 k-mesh, spin-polarised): 12 s on 16 vCPUs (Intel Xeon).", "HSE06 single point, 2 runs (spin-polarised, cell with vacuum): 65 min (24 atoms, 12 k-points) and 4.0 h (48 atoms, 8 k-points) on 16 vCPUs (AMD EPYC).", "Together these used 98 vCPU-hours.", "These runs were for 3 cuts of its faces together."]}}